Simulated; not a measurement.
{"formula": "Zr5AuSb3", "space_group": "P6_3/mcm", "property": "Mössbauer parameters", "of": {"nucleus": "197Au"}, "method": {"name": "r²SCAN", "program": "dft", "known_error": "Those of linear gold(I) were 11 to 38% too small, and those of square-planar gold(III) up to 1.9 mm/s off, most of all where the measured one is near zero."}, "notes": ["Spin–orbit coupling is left out, which can move the gradients at and beside Au and Sb. In our tests it moved some heavy elements' by next to nothing, and Bi's in Bi₂Se₃ by over half.", "The line was fitted to shifts from −1.47 to +2.45 mm/s, so one outside that range may be further off."], "structure": {"cell": {"a": 8.721, "c": 5.887}, "sites": [["Zr", "4d", "1/3", "2/3", 0], ["Zr", "6g", 0.2758, 0, 0.25], ["Au", "2b", 0, 0, 0], ["Sb", "6g", 0.6168, 0, 0.25]], "relaxed_in": "r²SCAN", "starting_structure": "a calculated one from the Open Quantum Materials Database"}, "values": {"sites": {"Au": {"isomer_shift_mm_per_s": null, "quadrupole_splitting_mm_per_s": 0.41, "Vzz_1e21_V_per_m2": 3.86, "asymmetry": 0, "Vzz_axis": "along c (towards a neighbouring Au)"}}}, "ground_state": {"method": "r²SCAN", "program": "dft", "energy_above_hull_meV_per_atom": 0, "magnetic_order": "none"}, "notes_on_the_results": {"notes": ["The parameters are for atoms at rest. Velocities are for the γ ray of 77.3 keV. The splitting has the sign of eQVzz, for the ground level's tabulated quadrupole moment Q of +547 mb (Stone, IAEA, INDC(NDS)-0833, 2021).", "At Au the isomer shift comes out as +6.58 mm/s.", "At Au, a coarser mesh of k-points changes the quadrupole splitting by 0.04 mm/s.", "By Löwdin's projections in the DFT code, Au's d orbitals hold 9.54 electrons, and dxy + dx²−y² − (dxz + dyz)/2 − dz² is +0.01, with z along the axis of Vzz. These counts move charge from anions to cations, so they compare only between sites with like neighbours, and to about 0.03 electron. A positive imbalance makes Vzz more positive, but uneven p orbitals, which aren't counted, often outweigh it.", "The isomer shift is against a source in Pt, from the density at the nucleus by a straight line that is fitted to the measured shifts of 12 sites. It misses those by nearly a fifth of their range, so the shift isn't given as a value."]}, "run_times": {"this_property": ["r²SCAN single point with electric field gradients (18 atoms, 704 k-points): 6.3 min on 4 vCPUs (Intel Xeon).", "r²SCAN single point with electric field gradients on a coarser k-mesh as a check (18 atoms, 324 k-points): 71 s on 4 vCPUs (Intel Xeon).", "r²SCAN single point (18 atoms, 324 k-points): 19 s on 16 vCPUs (AMD EPYC).", "Together these used 35 vCPU-minutes."]}}